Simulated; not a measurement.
{"formula": "Rh2MoAl", "space_group": "P4/mmm", "property": "relaxed structure and formation energy", "method": {"name": "r²SCAN", "program": "dft", "known_error": "On alloys and other crystals with few anions or none in our tests, it missed measured formation enthalpies by 0.05 eV per atom and volumes by 1.5% on average. Its competing phases and elements may have used any of our builds. Put on one zero, their energies agreed within 0.13 meV per atom in nine of ten, but about one magnetic run in fifty ended in another state."}, "notes": ["A learned potential took the relaxation's first steps, and DFT finished it. No distortion of lower symmetry was looked for, except any that an order of spins or orbitals brings, so the crystal may be unstable against one.", "The hull is built from a list of measured and predicted phases of these elements, in the same method. Most of those were relaxed by a learned potential and then loosely by DFT, which in a few left the potential's cell as it was.", "In our tests the cohesive energies of 22 transition metals missed by 0.4 eV per atom on average, and a compound carries its elements' errors in proportion.", "The states at the Fermi level are averaged over about 0.1 eV.", "The formation energy is relative to fcc Rh, bcc Mo and fcc Al.", "Our list of phases has no other structure of this formula, so none was compared."], "values": {"formation_energy_eV_per_atom": -0.653, "energy_above_hull_meV_per_atom": 26, "cohesive_energy_eV_per_atom": 5.68, "band_gap_eV": 0.0, "states_at_fermi_level_per_eV_per_atom": 0.28, "unenhanced_sommerfeld_coefficient_mJ_per_K2_per_mol_of_atoms": 0.67, "density_g_per_cm3": 9.86, "volume_Å3_per_atom": 13.84, "magnetic_order": "none", "dimensions_of_bonding": 3, "is_polar": false, "nearest_neighbours_Å": {"Rh–Al": 2.56, "Rh–Mo": 2.74}, "neighbours": {"Rh": "4 Al at 2.56 Å, 4 Mo at 2.74 Å and 4 Rh at 2.82 Å", "Mo": "8 Rh at 2.74 Å and 4 Mo at 2.82 Å [cuboctahedron]", "Al": "8 Rh at 2.56 Å and 4 Al at 2.82 Å [cuboctahedron]"}, "shortest_distances_of_other_pairs_Å": {"Mo–Al": 3.48}, "lowest_mixture_of_other_formulas": [{"formula": "RhAl", "space_group": "Pm-3m", "share_of_atoms": 0.5, "formation_energy_eV_per_atom": -1.167, "structure_is_from": "the Materials Project"}, {"formula": "MoRh2", "space_group": "Pnma", "share_of_atoms": 0.375, "formation_energy_eV_per_atom": -0.256, "structure_is_from": "Alexandria"}, {"formula": "Mo", "share_of_atoms": 0.125}], "energy_above_that_mixture_meV_per_atom": 26}, "structure": {"cell": {"a": 2.822, "c": 6.955}, "sites": [["Rh", "2g", 0, 0, 0.2699], ["Mo", "1c", 0.5, 0.5, 0], ["Al", "1d", 0.5, 0.5, 0.5]], "relaxed_in": "r²SCAN", "before_relaxation": {"source": "a calculated one from the Open Quantum Materials Database", "space_group": "P4/mmm", "cell": {"a": 2.844, "c": 7.016}, "sites": [["Rh", "2g", 0, 0, 0.2687], ["Mo", "1c", 0.5, 0.5, 0], ["Al", "1d", 0.5, 0.5, 0.5]]}}, "notes_on_the_results": {"notes": ["No lower state came from starting with parallel or opposed spins. The first, coarse run had moments, which died in the relaxation."]}, "run_times": {"relaxation_and_ground_state": ["The learned potential PET-MAD, first guess at the structure, which DFT may not use (4 atoms): 9 s on 4 vCPUs (Intel Xeon).", "r²SCAN single point, 11 runs: from 6 s (4 atoms, 588 k-points, light settings) to 18 s (8 atoms, 400 k-points, spin-polarised, light settings) on 4 vCPUs (AMD EPYC), summing to 1.7 min.", "r²SCAN relaxation, 2 runs (4 atoms, 726 k-points, spin-polarised, 5 steps): 10 to 14 s each on 4 vCPUs (AMD EPYC).", "r²SCAN relaxation (4 atoms, 3,888 k-points, 6 steps): 12 s on 16 vCPUs (AMD EPYC).", "r²SCAN single point with band energies (4 atoms, 768 k-points, bands at 355 k-points): 11 s on 4 vCPUs (AMD EPYC).", "Together these used 13 vCPU-minutes."]}}